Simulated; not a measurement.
{"formula": "La2Ir4ZnAs3", "space_group": "P-4m2", "property": "plasma frequency and Fermi velocity", "method": {"name": "r²SCAN", "program": "The DFT code and BoltzTraP2 26.3.1", "known_error": "In our tests on 28 metals, its plasma frequencies missed the measured ones by 13% in the median and were mostly too high, most of all in the magnets Fe and FeSn, at 1.7 and 2.6 times the measured."}, "notes": ["BoltzTraP2 interpolated the bands from 720 irreducible k-points. The sums over the Fermi surface are at 300 K, without spin–orbit coupling. The plasma frequency is Drude's, unscreened. All electrons are taken to have one mean free path λ, which isn't calculated. Correlations that make electrons heavier are left out."], "values": {"plasma_frequency_eV": 3.12, "rms_fermi_velocity_1e5_m_per_s": 4.13, "resistivity_times_mean_free_path_1e-16_ohm_m2": 22.4, "lowest_plasma_frequency_eV": 2.12, "highest_plasma_frequency_eV": 3.51, "resistivity_times_mean_free_path_along_best_axis_1e-16_ohm_m2": 17.9, "resistivity_times_mean_free_path_along_worst_axis_1e-16_ohm_m2": 45.5}, "structure": {"cell": {"a": 4.231, "c": 10.316}, "sites": [["La", "2g", 0, 0.5, 0.2556], ["Ir", "1a", 0, 0, 0], ["Ir", "1b", 0.5, 0.5, 0], ["Ir", "2g", 0, 0.5, 0.6298], ["Zn", "1c", 0.5, 0.5, 0.5], ["As", "1d", 0, 0, 0.5], ["As", "2g", 0, 0.5, 0.8641]], "relaxed_in": "r²SCAN", "starting_structure": "a calculated one from the Alexandria database"}, "ground_state": {"method": "r²SCAN", "program": "dft", "energy_above_hull_meV_per_atom": 29, "magnetic_order": "none"}, "notes_on_the_results": {"notes": ["The plasma frequency is 3.51 eV in the ab plane and 2.12 along c, with a root mean square of 3.12. On their own k-mesh, these sums have 0.40 states per eV and atom at the Fermi level.", "The resistivity times λ is 17.9 × 10⁻¹⁶ Ω m² in the ab plane and 45.5 along c, with a harmonic mean of 22.4."]}, "run_times": {"this_property": ["r²SCAN single point with band energies (10 atoms, 256 k-points, bands at 50 k-points): 31 s on 4 vCPUs (AMD EPYC).", "r²SCAN single point with band energies, 6 runs (10 atoms, 256 k-points): from 20 s (bands at 126 k-points) to 39 s (bands at 720 k-points) on 16 vCPUs (AMD EPYC), summing to 2.9 min.", "BoltzTraP2, band interpolation and Boltzmann transport, 4 runs (10 atoms, 8 bands): from 5 s (50 irreducible k-points) to 8 s (720 irreducible k-points) on 4 vCPUs (AMD EPYC), summing to 23 s.", "Together these used 49 vCPU-minutes."]}}